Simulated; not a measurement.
{"formula": "Co2Ni6Pt", "space_group": "C2/m", "property": "magnetic moments under pressure", "method": {"name": "r²SCAN, from cells of slightly less and more volume with the shape and atoms relaxed, at 0 K", "program": "dft", "known_error": "In our tests of r²SCAN on three strongly magnetic metals, the net moment's fall with pressure was within 12% of the measured one in two of them, but three times too small in YFe₂, and in 29 crystals whose d ln m/d ln V was 1 or more, another meta-GGA found no magnetic order in half, and typically differed by a factor of two in the rest."}, "notes": ["The values leave out spin–orbit coupling.", "The remaining notes are on the crystal's structure and ground state.", "r²SCAN puts the magnetic metals Cr, Fe and Co too low in energy beside many of their compounds, so one that has been made can seem unstable, most of all where that element is among its competing phases.", "r²SCAN can give a metal moments that are too large, or that the real one lacks, and can choose the wrong order."], "values": {"log_moment_slope_with_log_volume": 0.59, "hydrostatic_bulk_modulus_GPa": 221}, "structure": {"cell": {"a": 7.983, "b": 3.515, "c": 7.57, "beta": 108.65}, "sites": [["Co", "4i", 0.3252, 0, 0.766], ["Ni", "4i", 0.0007, 0, 0.3389], ["Ni", "4i", 0.3329, 0, 0.4479], ["Ni", "4i", 0.3336, 0, 0.1197], ["Pt", "2a", 0, 0, 0]], "relaxed_in": "r²SCAN", "starting_structure": "a calculated one from the Alexandria database"}, "ground_state": {"method": "r²SCAN", "program": "dft", "energy_above_hull_meV_per_atom": 29, "magnetic_order": "ferromagnetic"}, "notes_on_the_results": {"notes": ["With 2% less and more volume (steps of 0.02 in ln V), and the shape and atoms relaxed, in the same magnetic order, the pressure changes by +4.65 and −4.20 GPa, which is a bulk modulus of 221 GPa. Each 1% of volume changes a by 0.32%, b by 0.33% and c by 0.34%, and the angles too.", "The integral of the spin density's size, which is 1.15 μB per atom, changes by −1.18% when squeezed and by +1.20% when stretched, so d ln m/d ln V is 0.59. The net moment changes by −0.078 and +0.081 μB per formula unit."]}, "run_times": {"this_property": ["r²SCAN relaxation in a fixed cell, 9 runs (9 atoms, 980 k-points, spin-polarised): from 45 s to 2.1 min (both of those: 3 steps) on 16 vCPUs (Intel Xeon), summing to 12 min."]}}